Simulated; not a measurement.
{"material": "amorphous La₂Si₂O₇", "defect": "Zr in place of La", "method": "These results are calculated by density functional theory, in the hybrid HSE06 unless a key names another functional. The film is modelled by 6 periodic cells, with no surface, which were chosen from 8 for a low energy, a wide gap and few dangling bonds. First the learned potential PET-MAD-S 1.6 quenched them from the melt at about 70 K/ps, with springs to keep hot anions from pairing. r²SCAN then aged each by keeping whichever of over 100 local disturbances lowered it, and r²SCAN+rVV10 relaxed it to zero stress. Plain r²SCAN then relaxed its atoms once more. Each site is a random La atom of a cell. The film only relaxes about the defect, and isn't melted or annealed with it, so an impurity that was there during growth may be bonded otherwise. Our plane-wave PAW DFT code relaxed each charge at fixed volume and spin, first in r²SCAN (500 eV) from distorted starts and from the neighbouring charges' structures, and then in HSE06 (450 eV) from the best of those, at Γ. Spin–orbit coupling and zero-point motion are left out. Charged cells have Kumagai and Oba's correction, and vertical levels that of Gake et al., both in our own code, with the film's dielectric constants from perturbation theory in r²SCAN, at Γ in one to three of its cells.", "known_error": "In our tests, mostly on vacancies, H and main-group guests in oxides and nitrides, a site's thermodynamic level in HSE06 moved by 0.05 eV in VASP at the same structures (root mean square), by 0.2 in a cell four times as large, and by 0.2 with 60% more starts, which moved a mean of six sites by 0.1. Most hardly moved, and a few by 1 eV or more. Those starts moved HSE06's vertical levels by 0.4 eV, and formation energies in both HSE06 and r²SCAN by 0.2, apart from two sites in Si₃N₄. Where we compared them, HSE06's gaps of such cells lay from about 1.5 eV under measured ones (SiO₂ and AlN) to about 1 over (Nb₂O₅), so whether a level near an edge is in a real film's gap isn't settled.", "check_against_measurements": "In HSE06, eleven vertical levels in amorphous oxides were 0.9 eV from measured absorption, photoemission and detrapping energies (root mean square), which misses our bar of 0.6, though an absorption also has the attraction that these leave out. The error in a change was 1.2 eV, against 2.1 for predicting none. HSE06's thermodynamic levels in two silicate glasses failed against redox potentials in melts: under 80% of pairs were in order, and changes were worse than predicting none. A melt compensates each charge and these cells don't, and the errors follow the defect's charge, by about 1 eV for each unit.", "definitions": "A level is the Fermi level at which two relaxed charges are equal in energy, whatever barrier lies between them. A vertical level keeps the atoms of its first charge, and has no attraction between electron and hole. Each method's edges are its own highest filled and lowest empty levels of the same cell with nothing added. They can be tail states, and they and the film's own traps can lie on the miscoordinated atoms that a fast quench leaves. U is the level at which a charge gains an electron less that at which it loses one. It is given only at sites where every carrier is on or beside the defect, and the spin on the Zr changes in both steps with no bond between anions made or broken, so its mean needn't be the difference of the mean levels. A carrier counts as spread if under about half of it lies in a sphere of 15 atoms' volume. So small a cell can't hold a shallow, hydrogen-like state. A state with no unpaired electron is spin-restricted. Each method has its own state of each charge, which is the lowest that it found, except that one with a spread carrier has to be 0.7 eV lower to count, and one with a carrier trapped elsewhere 0.5 eV. Charges that weren't tried can be lower, as the film itself can trap further carriers. A bond is any contact within 0.45 Å of the covalent radii's sum that no third atom bridges at over 80°. Formation energies have the Fermi level at the method's own valence edge, and exchange atoms with ω-Zr and double hcp La. They leave out what the glass itself gained, where undoing the defect shows a gain. If the Zr held all the change, its formal valence would be the charge plus 3. An atom's spin or share is that in its Voronoi cell.", "charges_tried": ["+1", "0", "−1"], "site": "1 of 6", "place_angstrom": [3.05, 7.36, 1.51], "bonds_of_the_La_that_was_there_in_r2scan": "O at 2.25, O at 2.37, O at 2.42, O at 2.45, O at 2.61, O at 2.80, O at 2.85 Å", "the_host_cells_atoms_by_number_of_bonds_in_r2scan": {"La": {"6": 1, "7": 9, "8": 8, "9": 2}, "O": {"2": 4, "3": 41, "4": 25}, "Si": {"4": 20}}, "structure_before_relaxing_made_from_the_r2scan_host": {"lattice_angstrom": [[11.653, -0.298, -0.091], [-0.302, 11.568, 0.179], [-0.093, 0.178, 11.72]], "positions_angstrom": {"La1": [6.47, 0.7, 4.07], "La2": [3.47, 11.09, 6.94], "La3": [6.36, 5.7, 11.92], "La4": [8.95, 8.42, 9.09], "La5": [4.01, 3.7, 6.88], "La6": [3.03, 3.12, 10.58], "La7": [7.84, 4.84, 3.77], "La8": [9.63, 1.43, 6.59], "La9": [5.71, 7.01, 6.27], "La10": [9.17, 8.69, 0.76], "La11": [8.57, 8.97, 4.64], "La12": [1.83, 1.69, 4.44], "La13": [5.5, 8.92, 10.52], "La14": [0.8, 5.25, 5.15], "La15": [1.0, 9.19, 10.08], "La16": [8.25, 2.03, 0.75], "La17": [0.55, 9.43, 4.1], "La18": [9.4, 4.16, 9.6], "La19": [11.39, 0.55, 10.9], "O20": [3.84, 5.47, 2.42], "O21": [8.76, 4.33, 6.16], "O22": [4.44, 1.96, 8.68], "O23": [2.73, 4.1, 4.5], "O24": [10.22, 10.45, 3.8], "O25": [8.05, 2.73, 8.0], "O26": [0.82, 5.03, 11.79], "O27": [10.61, 6.12, 10.33], "O28": [3.31, 9.56, 11.32], "O29": [4.71, 10.83, 9.09], "O30": [1.0, 10.98, 5.93], "O31": [3.72, 4.87, 9.14], "O32": [5.69, 11.17, 6.44], "O33": [7.97, -0.02, 8.05], "O34": [0.23, 3.85, 2.39], "O35": [10.78, 2.97, 7.98], "O36": [6.52, 0.99, 10.16], "O37": [7.56, 9.22, 2.39], "O38": [1.23, 7.6, 6.42], "O39": [7.45, 6.61, 2.19], "O40": [8.63, 6.14, 8.18], "O41": [8.06, 11.12, 5.7], "O42": [10.46, 9.49, 10.63], "O43": [6.14, 7.95, 4.11], "O44": [10.28, 7.98, 2.83], "O45": [1.17, 2.32, 9.37], "O46": [5.41, 7.98, 1.34], "O47": [3.39, 6.13, 6.46], "O48": [8.51, 0.49, 2.81], "O49": [10.4, 10.99, 7.6], "O50": [1.55, 3.96, 7.16], "O51": [1.65, 11.4, 3.25], "O52": [1.45, 2.31, 0.5], "O53": [10.66, 6.03, 1.2], "O54": [1.34, 11.13, 11.65], "O55": [3.66, 11.09, 1.59], "O56": [4.09, 11.18, 4.22], "O57": [7.81, 4.11, 11.17], "O58": [0.66, 1.55, 6.87], "O59": [7.17, 2.53, 5.49], "O60": [6.12, 1.41, 1.72], "O61": [10.69, 6.03, 6.61], "O62": [3.95, 0.71, 10.83], "O63": [10.16, -0.5, 1.01], "O64": [0.85, 6.93, 3.27], "O65": [4.82, 3.41, 0.33], "O66": [7.3, 9.07, 7.2], "O67": [8.18, 6.73, 5.61], "O68": [11.04, 1.25, 2.76], "O69": [9.22, 3.16, 2.77], "O70": [10.53, 2.89, 11.73], "O71": [5.28, 4.91, 4.62], "O72": [1.35, 10.97, 8.48], "O73": [6.67, 3.88, 2.0], "O74": [4.08, 6.75, 11.0], "O75": [11.21, 8.07, 8.29], "O76": [10.62, 8.46, 5.73], "O77": [5.19, 7.18, 8.74], "O78": [3.65, 8.7, 6.68], "O79": [7.6, 7.63, 10.94], "O80": [2.58, 7.3, 8.74], "O81": [3.49, 1.66, 5.88], "O82": [9.09, 1.1, 10.24], "O83": [4.41, 2.93, 3.01], "O84": [7.55, 10.25, 10.46], "O85": [6.26, 4.59, 7.09], "O86": [11.2, 2.86, 4.73], "O87": [2.76, 9.1, 3.09], "O88": [10.27, 5.47, 3.82], "O89": [0.98, 7.61, 11.83], "Si90": [9.04, 5.86, 6.67], "Si91": [5.41, 2.85, 1.72], "Si92": [0.38, 3.47, 0.78], "Si93": [0.31, 11.45, 7.35], "Si94": [5.01, 0.74, 9.56], "Si95": [6.53, 7.95, 2.53], "Si96": [10.01, -0.03, 2.56], "Si97": [7.11, 10.66, 6.96], "Si98": [7.39, 3.51, 6.77], "Si99": [7.89, 0.19, 9.69], "Si100": [11.33, 7.54, 6.81], "Si101": [3.9, 6.44, 9.42], "Si102": [0.68, 2.85, 7.93], "Si103": [2.75, 7.46, 7.09], "Si104": [-0.1, 6.41, 11.7], "Si105": [10.93, 6.48, 2.76], "Si106": [3.11, 10.69, 3.06], "Si107": [4.08, 4.46, 3.64], "Si108": [2.93, 11.05, 11.85], "Si109": [10.71, 2.8, 3.18], "Zr110": [3.05, 7.36, 1.51]}}, "gap_in_hse06_ev": 6.17, "gap_in_r2scan_ev": 4.92, "levels": [{"charges": "+1/0", "above_valence_edge_in_hse06_ev": 5.45, "below_conduction_edge_in_hse06_ev": 0.71, "above_valence_edge_in_r2scan_ev": 4.8}, {"charges": "0/−1", "above_valence_edge_in_hse06_ev": 4.87, "below_conduction_edge_in_hse06_ev": 1.3, "above_valence_edge_in_r2scan_ev": 4.04}, {"charges": "+1/−1", "above_valence_edge_in_hse06_ev": 5.16, "below_conduction_edge_in_hse06_ev": 1.01, "above_valence_edge_in_r2scan_ev": 4.42}], "vertical_levels": [{"from_charge": "0", "to_charge": "+1", "above_valence_edge_in_hse06_ev": 4.09, "below_conduction_edge_in_hse06_ev": 2.08}, {"from_charge": "−1", "to_charge": "0", "above_valence_edge_in_hse06_ev": 2.24, "below_conduction_edge_in_hse06_ev": 3.93}], "u_by_charge_in_hse06_ev": {"0": -0.58}, "states_in_hse06": [{"charge": "+1", "unpaired_electrons": 0, "lowest_of_the_charges_tried_at_fermi_levels": "below 5.16 eV", "formation_energy_in_r2scan_ev": -1.99, "correction_included_in_hse06_ev": 0.12, "bonds_of_the_added_Zr": "O at 1.99, O at 2.04, O at 2.07, O at 2.09, O at 2.22, O at 2.32 Å", "unpaired_electrons_tried_in_either_method": [0], "starts": {"HSE06": 1, "r²SCAN": 9}, "largest_force_ev_per_angstrom": 0.011, "relaxed_positions_of_atoms_that_moved_over_0.15_angstrom": {"La1": [6.65, 0.7, 3.96], "La2": [3.29, 11.19, 6.7], "La3": [6.61, 5.76, 11.67], "La4": [8.9, 8.65, 8.96], "La5": [3.97, 3.64, 6.7], "La12": [2.4, 1.84, 3.45], "La13": [5.48, 9.01, 10.37], "La14": [0.65, 5.08, 5.23], "La15": [0.89, 8.95, 10.19], "La16": [8.4, 2.08, 0.7], "La17": [0.63, 9.35, 4.28], "La18": [9.7, 4.31, 9.56], "La19": [11.34, 0.29, 10.68], "O20": [3.67, 5.89, 2.38], "O22": [4.15, 1.86, 8.57], "O23": [2.7, 4.23, 4.33], "O25": [8.14, 2.92, 8.06], "O26": [1.01, 4.83, 11.94], "O27": [11.17, 6.21, 10.44], "O28": [3.44, 9.6, 11.65], "O29": [4.41, 10.77, 9.0], "O30": [0.9, 10.5, 6.46], "O32": [5.54, 11.26, 6.33], "O33": [7.79, 0.16, 7.93], "O34": [0.26, 3.77, 2.55], "O36": [6.29, 0.96, 10.02], "O39": [7.61, 6.66, 1.98], "O43": [6.34, 7.75, 4.04], "O45": [1.11, 2.37, 9.51], "O48": [8.65, 0.42, 2.7], "O49": [10.14, 10.9, 7.72], "O50": [1.63, 3.75, 7.15], "O51": [2.37, 11.01, 4.13], "O52": [1.76, 2.27, 0.92], "O53": [10.96, 6.02, 1.31], "O54": [1.23, 10.92, 11.74], "O55": [3.22, 11.39, 1.77], "O56": [4.93, 10.56, 3.62], "O57": [8.16, 4.21, 11.16], "O58": [0.6, 1.33, 7.08], "O60": [6.17, 1.63, 1.75], "O62": [3.79, 0.67, 10.84], "O63": [10.35, -0.64, 1.0], "O64": [0.77, 6.94, 3.67], "O65": [5.03, 3.51, 0.09], "O66": [7.12, 9.18, 7.22], "O67": [8.17, 6.87, 5.76], "O70": [10.76, 2.66, 11.83], "O71": [5.24, 5.06, 4.46], "O72": [0.84, 11.0, 9.04], "O73": [6.71, 4.11, 1.89], "O74": [4.05, 6.92, 11.04], "O79": [7.65, 7.73, 10.84], "O81": [3.63, 1.7, 5.33], "O82": [8.94, 1.09, 10.26], "O83": [4.29, 3.3, 2.66], "O84": [7.43, 10.31, 10.24], "O86": [10.98, 2.79, 4.83], "O87": [2.92, 8.91, 2.68], "O89": [1.45, 7.44, 12.12], "Si91": [5.51, 3.07, 1.56], "Si92": [0.52, 3.3, 0.96], "Si93": [0.09, 11.27, 7.64], "Si94": [4.76, 0.67, 9.47], "Si96": [10.16, -0.12, 2.52], "Si97": [6.95, 10.75, 6.89], "Si99": [7.72, 0.29, 9.58], "Si104": [0.29, 6.31, 11.91], "Si106": [3.47, 10.4, 3.07], "Si107": [4.0, 4.76, 3.49], "Si108": [2.8, 11.07, 11.97], "Zr110": [3.42, 7.53, 1.27]}}, {"charge": "0", "unpaired_electrons": 1, "carriers": "on or beside the defect", "formation_energy_in_r2scan_ev": 2.81, "bonds_of_the_added_Zr": "O at 2.02, O at 2.20, O at 2.25, O at 2.26, O at 2.30, O at 2.53 Å", "atoms_with_most_spin": [{"atom": "Zr110", "spin": 0.74}], "other_minima": [{"uncorrected_energy_over_this_in_hse06_ev": -0.16, "unpaired_electrons": 1, "carriers": "some trapped elsewhere in the film"}], "unpaired_electrons_tried_in_either_method": [1], "starts": {"HSE06": 2, "r²SCAN": 8}, "largest_force_ev_per_angstrom": 0.022, "relaxed_positions_of_atoms_that_moved_over_0.15_angstrom": {"La3": [6.46, 5.78, 11.83], "La18": [9.54, 4.26, 9.62], "O20": [3.58, 5.82, 2.51], "O26": [0.96, 4.93, 11.88], "O27": [10.92, 6.12, 10.38], "O51": [1.83, 11.34, 3.38], "O53": [10.86, 6.04, 1.25], "O56": [4.31, 10.9, 4.12], "O60": [6.1, 1.59, 1.83], "O64": [0.74, 6.95, 3.56], "O71": [5.22, 5.09, 4.53], "O73": [6.66, 4.05, 1.95], "O83": [4.28, 3.23, 2.85], "O87": [2.75, 9.02, 2.8], "O89": [1.26, 7.54, 11.94], "Si91": [5.41, 3.03, 1.7], "Si104": [0.15, 6.37, 11.8], "Si106": [3.22, 10.57, 3.0], "Si107": [3.95, 4.69, 3.61], "Zr110": [3.33, 7.43, 1.31]}}, {"charge": "−1", "unpaired_electrons": 0, "carriers": "on or beside the defect", "lowest_of_the_charges_tried_at_fermi_levels": "above 5.16 eV", "formation_energy_in_r2scan_ev": 6.86, "correction_included_in_hse06_ev": 0.19, "bonds_of_the_added_Zr": "O at 1.94, O at 1.98, O at 2.09, O at 2.24, O at 2.62, Si at 2.99 Å", "other_minima": [{"uncorrected_energy_over_this_in_hse06_ev": 0.81, "unpaired_electrons": 2, "carriers": "some trapped elsewhere in the film"}], "unpaired_electrons_tried_in_either_method": [0, 2], "starts": {"HSE06": 2, "r²SCAN": 18}, "largest_force_ev_per_angstrom": 0.028, "relaxed_positions_of_atoms_that_moved_over_0.15_angstrom": {"La3": [6.48, 5.83, 11.55], "La4": [9.06, 8.65, 8.99], "La5": [4.02, 3.66, 6.7], "La6": [2.93, 3.4, 10.84], "La7": [7.6, 4.93, 3.62], "La9": [5.91, 7.04, 6.63], "La10": [8.77, 8.81, 0.75], "La11": [8.75, 8.9, 4.6], "La13": [5.48, 9.03, 10.08], "La14": [0.62, 5.15, 5.07], "La15": [0.96, 8.98, 10.22], "La16": [8.21, 2.19, 0.66], "La17": [0.68, 9.38, 3.87], "La18": [9.84, 4.23, 9.72], "O20": [3.62, 5.74, 2.47], "O21": [8.53, 4.88, 6.09], "O22": [4.45, 1.93, 8.37], "O23": [2.57, 4.05, 4.33], "O24": [10.38, 10.44, 3.76], "O25": [8.29, 3.05, 7.98], "O26": [1.03, 4.85, 12.03], "O27": [11.43, 6.27, 10.39], "O28": [3.3, 9.65, 10.98], "O29": [4.76, 11.0, 9.02], "O31": [3.57, 4.63, 8.92], "O32": [5.63, 11.36, 6.46], "O34": [0.11, 3.84, 2.55], "O36": [6.47, 1.17, 10.12], "O37": [7.32, 9.11, 2.66], "O38": [1.43, 7.5, 6.48], "O39": [7.31, 6.66, 1.94], "O40": [8.96, 6.01, 8.53], "O41": [7.99, 10.81, 5.87], "O43": [6.77, 7.28, 4.41], "O44": [10.25, 8.05, 2.61], "O45": [1.24, 2.46, 9.41], "O46": [5.26, 7.72, 0.31], "O47": [3.69, 6.18, 6.53], "O48": [8.54, 0.35, 2.92], "O50": [1.57, 3.87, 6.98], "O51": [2.02, 11.27, 3.3], "O52": [1.37, 2.15, 0.7], "O53": [10.95, 5.98, 1.21], "O55": [3.76, 11.09, 1.33], "O56": [4.54, 10.75, 3.88], "O57": [8.1, 4.21, 11.12], "O59": [7.44, 2.6, 5.57], "O60": [6.17, 1.58, 1.94], "O62": [3.8, 0.84, 10.63], "O64": [0.65, 6.95, 3.53], "O65": [5.13, 3.07, -0.06], "O66": [6.79, 9.22, 7.76], "O67": [8.52, 7.49, 6.55], "O69": [9.06, 3.13, 2.73], "O71": [5.17, 4.53, 4.37], "O73": [6.53, 4.07, 1.75], "O74": [3.68, 5.91, 11.12], "O75": [11.29, 8.16, 8.18], "O76": [10.95, 8.4, 5.52], "O77": [5.25, 6.78, 9.14], "O78": [3.82, 8.7, 7.0], "O79": [7.8, 7.74, 10.73], "O80": [2.68, 7.16, 8.84], "O81": [3.55, 1.54, 5.56], "O83": [4.04, 3.15, 2.39], "O84": [7.46, 10.41, 10.56], "O86": [10.89, 2.84, 4.81], "O87": [2.92, 8.96, 2.6], "O88": [9.96, 5.6, 3.71], "O89": [1.55, 7.51, 12.22], "Si90": [9.18, 6.09, 6.96], "Si91": [5.4, 2.92, 1.51], "Si92": [0.37, 3.37, 0.98], "Si94": [4.97, 0.91, 9.46], "Si95": [6.3, 7.77, 2.81], "Si97": [6.93, 10.7, 7.11], "Si98": [7.5, 3.71, 6.77], "Si99": [7.83, 0.33, 9.74], "Si100": [11.52, 7.56, 6.74], "Si101": [3.81, 6.1, 9.53], "Si103": [2.91, 7.41, 7.21], "Si104": [0.42, 6.39, 11.93], "Si106": [3.4, 10.52, 2.81], "Si107": [3.88, 4.45, 3.42], "Si108": [2.93, 11.08, 11.63], "Si109": [10.52, 2.76, 3.24], "Zr110": [3.69, 7.41, 1.41]}}]}